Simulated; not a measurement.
{"formula": "Ga2AlTe3", "space_group": "C2/m", "property": "one free layer's structure and bands, and the energy to peel it off the crystal", "method": {"name": "r²SCAN+rVV10, with HSE06 for the gap that is marked so", "program": "dft", "known_error": "In our tests its exfoliation energies lay within the wide scatter of measurements for three crystals and 35% under the one measurement for a fourth, the gaps of 11 monolayers were on average a fifth narrower than tunnelling spectra give on a substrate (which itself narrows them), and the ionisation energies of three dichalcogenides were within 0.15 eV of the usual values on a substrate, so that with the narrow gaps their affinities came out 0.4 to 0.6 eV too large, while wide-gap BN's ionisation energy was 1.5 eV too small. Those tests were all without HSE06."}, "notes": ["Here k is in the reciprocal vectors of the layer's cell.", "The layer's other figures leave out spin–orbit coupling.", "The shortest contact between the crystal's layers is Te–Te.", "The layer was relaxed with about 14 Å of vacuum between its images, keeping its symmetry, and wasn't tested for distortions or unstable vibrations. Its cell is converged to about 0.3% by its stress, with any steps made between relaxations in fixed cells.", "The space group and the ground state are the bulk crystal's, as are the sizes of the errors in the later notes, though their warnings about the method hold for the layer too.", "The remaining notes are on the crystal's structure and ground state.", "The gap in r²SCAN+rVV10 is typically 20 to 30% too narrow, by our tests."], "caution": "Some of these results are doubtful; see the notes after them.", "structure": {"free_layer": {"layer_group_in_its_standard_setting": "c2/m11", "cell": {"a": 4.074, "b": 11.889, "gamma": 99.86}, "columns": ["element", "x", "y", "height_Å"], "atoms": [["Ga", 0.6863, 0.3727, -1.294], ["Ga", 0.0493, 0.0987, -0.354], ["Ga", 0.9507, 0.9013, 0.354], ["Ga", 0.3137, 0.6273, 1.294], ["Al", 0.3186, 0.6372, -1.177], ["Al", 0.6814, 0.3628, 1.177], ["Te", 0.2283, 0.4565, -2.74], ["Te", 0.5754, 0.1509, -1.959], ["Te", 0.8851, 0.7703, -1.872], ["Te", 0.1148, 0.2297, 1.872], ["Te", 0.4246, 0.8491, 1.959], ["Te", 0.7717, 0.5435, 2.74]], "relaxed_in": "r²SCAN+rVV10"}, "bulk_crystal": {"cell": {"a": 17.788, "b": 4.083, "c": 10.621, "beta": 106.38}, "sites": [["Ga", "4i", 0.0637, 0, 0.081], ["Ga", "4i", 0.2614, 0, 0.6909], ["Al", "4i", 0.3658, 0, 0.5793], ["Te", "4i", 0.0401, 0, 0.3223], ["Te", "4i", 0.3384, 0, 0.3226], ["Te", "4i", 0.345, 0, 0.9446]], "relaxed_in": "r²SCAN+rVV10", "starting_structure": "a calculated one from the Open Quantum Materials Database"}}, "values": {"exfoliation_energy_meV_per_Å2": 14.0, "exfoliation_energy_meV_per_atom": 56, "layer_band_gap_eV": 1.91, "layer_gap_is_direct": true, "layer_valence_top_at": "k = (0, 0.5)", "layer_conduction_bottom_at": "k = (0, 0.5)", "layer_band_gap_hse06_eV": 2.27, "layer_band_gap_with_spin_orbit_eV": 1.83, "layer_ionisation_energy_eV": 5.26, "layer_electron_affinity_eV": 3.36, "layer_magnetic_order": "none", "layer_thickness_between_outermost_nuclei_Å": 5.48, "layer_strain_when_freed_percent": {"least": -0.5, "greatest": -0.2}, "layer_spacing_in_the_crystal_Å": 7.7, "shortest_contact_between_layers_Å": 4.05}, "ground_state": {"method": "r²SCAN+rVV10", "program": "dft", "energy_above_hull_meV_per_atom": 0, "magnetic_order": "none"}, "notes_on_the_results": {"notes": ["Where the edges lie is less sure than the gap, since other valleys may come close.", "In HSE06, by the DFT code, at the same positions and without spin–orbit coupling, the layer's gap is 2.27 eV, direct or nearly so. The crystal's gap in HSE06 is 1.93 eV.", "In the DFT code's r²SCAN+rVV10, the layer's gap is 1.83 eV with spin–orbit coupling and 1.91 eV without."]}, "run_times": {"this_property": ["r²SCAN+rVV10 single point, 6 runs (12 atoms): from 17 s to 29 s (both of those: 48 k-points) on 4 vCPUs (AMD EPYC), summing to 2.2 min.", "r²SCAN+rVV10 single point, 7 runs (12 atoms, 48 k-points): 6 to 11 s each on 16 vCPUs (AMD EPYC), summing to 55 s.", "r²SCAN+rVV10 relaxation in a fixed cell, 4 runs (12 atoms, 12 k-points, cell with vacuum, 5 steps): 13 to 16 s each on 16 vCPUs (AMD EPYC), summing to 57 s.", "r²SCAN+rVV10 single point with band energies, 4 runs (12 atoms, 12 k-points, bands at 36 k-points): from 12 s to 18 s (cell with vacuum) on 16 vCPUs (AMD EPYC), summing to 59 s.", "HSE06 single point with band energies (12 atoms, 12 k-points, bands at 3 k-points, cell with vacuum): 39 s on 32 vCPUs (AMD EPYC).", "HSE06 single point with band energies (12 atoms, 36 k-points, bands at 5 k-points): 45 s on 16 vCPUs (AMD EPYC).", "r²SCAN+rVV10+SOC single point with band energies (12 atoms, 12 k-points, bands at 10 k-points, cell with vacuum): 23 s on 16 vCPUs (AMD EPYC).", "Together these used 93 vCPU-minutes."]}}